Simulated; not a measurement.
{"formula": "LiIO3", "space_group": "P4_2/n", "property": "orbital make-up of the electronic states", "method": {"name": "r²SCAN, with Löwdin's projections of the states", "program": "our DFT code", "known_error": "In our tests on 61 crystals, our DFT code and VASP agreed within 0.05 eV on a centre and 1 point on a share nine times in ten, but another choice of orbitals often changes a share by 10 to 60% of itself, and typically moves a centre by 0.1 eV, or by 0.3 for an early metal's d and 0.7 for a metal's p."}, "notes": ["Our DFT code projects the states on free atoms' orbitals, made orthogonal by Löwdin's method, and our own script averages over energy, so counts and shares are approximate.", "A shell's centre is the mean energy of the middle 80% of its filled states, over all its element's atoms, and its marks are the means around their 10% and 90% points. Its count includes its share of the bonds, so a formally empty shell has one too.", "What a shell has below the lowest energy that is counted, as in the 2s bands of N, O and F, is left out, so its count can be short.", "Energies are from the valence-band top, and states are counted down to −12 eV. A shell may have gaps between its marks, so its centre is a mean and needn't be a level. Weight in a distant band can pull a mark far out, and the centre too.", "The shares of the highest filled and the lowest empty state are means over any states that are degenerate with them. Those within 0.3 eV can differ, since a flatter band nearby can outweigh that state.", "The rest of the states lies in shells that aren't named, such as most elements' outer s, or in no orbital, as between the atoms. Most metals' empty p shells aren't projected on, so their neighbours' counts and shares take in part of that weight.", "These states are calculated without spin–orbit coupling, which would split I 5p.", "The remaining notes are on the crystal's structure and ground state.", "The gap in r²SCAN is typically 20 to 30% too narrow, by our tests."], "structure": {"origin_choice": 2, "cell": {"a": 9.786, "c": 6.117}, "sites": [["Li", "8g", 0.069, 0.2282, 0.1017], ["I", "8g", 0.0328, 0.7424, 0.3823], ["O", "8g", 0.0556, 0.3431, 0.8384], ["O", "8g", 0.0823, 0.2977, 0.3948], ["O", "8g", 0.1192, 0.8338, 0.9364]], "relaxed_in": "r²SCAN", "starting_structure": "a measured one from the Crystallography Open Database"}, "values": {"filled_shells": {"I 5p": {"electrons_per_atom": 2.3, "centre_eV": -4.66, "lower_mark_eV": -6.5, "upper_mark_eV": -2.2}, "O 2p": {"electrons_per_atom": 5.0, "centre_eV": -1.9, "lower_mark_eV": -5.1, "upper_mark_eV": -0.4}}, "shares_within_0.3_eV_of_the_valence_band_top_percent": {"O 2p": 87, "I 5p": 5, "the rest": 8}, "shares_within_0.3_eV_of_the_conduction_band_bottom_percent": {"I 5p": 52, "O 2p": 30, "the rest": 17}, "shares_of_the_highest_filled_state_percent": {"O 2p": 80, "I 5p": 8, "the rest": 12}, "shares_of_the_lowest_empty_state_percent": {"I 5p": 51, "O 2p": 31, "the rest": 19}}, "ground_state": {"method": "r²SCAN", "program": "our DFT code", "energy_above_hull_meV_per_atom": 0, "magnetic_order": "none"}, "run_times": {"this_property": ["Our DFT code, r²SCAN single point with density of states (40 atoms, 36 k-points, 324-point k-mesh for the density of states): 1.9 min on 16 vCPUs (Intel Xeon)."]}}